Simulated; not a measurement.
{"film": "amorphous In–Zn oxide (In:Zn = 2:1)", "defect": "one added H", "method": "Plane-wave PAW DFT in VASP 6.6.1, with the potentials In_d, Ga_d_GW, Zn, O and H, at 450 eV, in a periodic amorphous cell of about 72 metal atoms, made self-consistent at the one k-point (¼, ¼, ¼). Each run begins with a rough one in PBEsol, which in a charged cell gives a BRMIX warning, as it starts from neutral atoms. Every run is a single point at a structure that r²SCAN relaxed in our DFT code, in a cell that a learned potential had quenched. A defect's structure is a minimum from a search about one site. It needn't be the lowest there, nor its charge the stable one. The cell has one defect for about 100 O, and a uniform background cancels any charge. Its O are matched to the perfect film's by the least movement, which also names any vacant site, and a distance from the defect is from the nearest of that site and its H. r²SCAN and LAK are meta-GGAs, and HSE06 is a screened hybrid. A shift is a core electron's binding energy, as XPS sees it, less its element's mean in the perfect cell. An initial-state shift has no hole, and is that of the depth of r²SCAN's 1s level, for the metals too. A shift with the hole comes from the cost in total energy of taking an electron from one atom's O 1s, In 3d, Ga 2p or Zn 2p shell and out of the cell, while the valence electrons relax, without spin, and the atoms and the other core electrons are held. That cost less the 1s level's depth is set against its mean over eight O, or two atoms of that metal, drawn at random from the perfect cell, and the difference is added to the initial-state shift. A defect's cell is aligned with the perfect one on the levels of the half of the atoms that lie furthest from the defect. The atoms described are any hydroxyl's O, the nearest metal to any H on metal and, where electrons are trapped, the nearby metal or pair of metals whose spheres gain most s electrons in r²SCAN. Beside an H, those must also match the metals that hold the electrons in our DFT code. If that leaves no O or no metal, the most changed one is added, which is that within 4 Å whose 1s level the defect moves most, up or down. In, Ga and Zn count as bonded to O within 2.65, 2.35 and 2.5 Å, and to H within 2.45, 2.2 and 2.25, and H to O within 1.3.", "film's_making": "The film is modelled by 8 cubic, periodic and stoichiometric cells of 168 atoms, with no surface and no hydrogen of their own. A learned potential cooled each from a melt, at 30 K/ps from 1,900 to 700 K, at no pressure. Most compositions were cooled more slowly, but those like this one then tend to crystallise. r²SCAN relaxed the cells to zero pressure, though a cube keeps a shear stress of about 1 GPa, and aged them: it put a vacancy (neutral, and +2) or a proton at each O, or a hydride beside each metal atom, relaxed, undid that and relaxed again, and kept any form that was over 0.04 eV lower with no O–O or metal–metal bond. A wider search can still find lower ones. A sputtered or ALD film isn't made so, and its structure may differ.", "known_errors": "An initial-state shift can have the wrong sign beside a defect: in our first 450 or so defects, r²SCAN's hole added 0.4 to 1.0 eV at a hydroxyl, and took 0.3 to 1.0 eV from a metal with trapped electrons, 0.2 ± 0.1 from a hydride's metal and 0.1 ± 0.2 from an O beside a vacancy. Beside a charged defect that was alone, with no free carriers, the shifts would be roughly 0.2 eV higher for each positive charge and lower for each negative one, which can be 100% of them, and that isn't added. The few drawn atoms leave the zero of the shifts with a hole unsure by about 0.04 eV, or 8% of a shift of 0.5 eV. In five defects' cells, a cutoff of 600 eV or four k-points moved r²SCAN's shifts by at most 0.01 eV, or 2% of their mean size. Between gases, such shifts were within about 5% of those of PySCF with all electrons, though each metal had only two or three gases. No larger cell was tried, and no second code has repeated a film.", "lab_check": "Against hydroxyls' measured O 1s shifts in eight crystalline hydroxides and oxyhydroxides, r²SCAN's were 14% (0.16 eV) off on average, mostly too small, which passes our bar of 25%. LAK's and HSE06's were 12% off. In amorphous InGaZnO₄, ZnGa₂O₄ and ZnAl₂O₄, seven separations of O 1s from a metal's line, less the same in that metal's own oxide, were 92% (0.23 eV) off in r²SCAN, which misses that bar, though the sources themselves scatter by 0.1 to 0.3 eV. The shifts of metal–metal bonds in GaSe and InSe had the right sign and were 33% too small, but are too few for a test. No shift at a vacancy or a hydride was checked.", "series": "XPS shifts: added H atoms in amorphous In–Zn oxide (In:Zn = 2:1)", "cell": {"name": "cell 1, site 127", "atoms_with_no_defect": "In48 Zn24 O96", "side_Å": 13.05, "film's_density_g/cm³": 6.48}, "charge": "−1", "hydrogen_is": "H on metal", "atoms_within_4_Å_of_the_defect_or_described_below,_by_their_numbers_in_this_cell,_xyz_in_Å": "H 168: 0.00 0.00 0.00; Zn 67: -0.66 0.20 -1.48; In 4: 2.01 0.53 0.29; O 114: 0.82 1.77 1.54; O 167: 2.06 -1.64 -0.05; O 106: 0.82 -0.67 -2.56; O 118: -1.21 2.03 -1.69; O 90: -1.79 -1.41 -1.99; In 42: -1.74 -2.51 -0.10; O 135: -3.18 -0.98 0.42; O 76: 2.61 -0.16 2.31; In 22: -1.99 3.00 -0.04; O 94: -0.93 -2.93 1.88; Zn 64: -0.12 -2.32 -2.78; O 103: 3.35 0.52 -1.40; In 12: 0.95 0.93 3.44; In 34: 2.94 -1.44 -2.05; O 102: -2.12 2.57 1.99; O 129: -0.44 -3.71 -1.33", "about_this_form": ["A wider search in r²SCAN has since found a lower form at this site and charge.", "This form came from a search for H on metal, which usually isn't the lowest at this charge: in r²SCAN a hydroxyl beside a metal–metal bond is often lower."], "atoms": [{"line": "O 1s of atom 114", "is": "the most changed O within 4 Å", "neighbours_(and_how_many_O_each_metal_has)": "Zn at 1.88 Å (4 O), In at 2.07 Å (5 O), In at 2.13 Å (5 O)", "from_the_defect_Å": 2.49, "in_the_perfect_film": "Zn at 1.95 Å (4 O), In at 2.08 Å (5 O), In at 2.16 Å (5 O)", "moved_from_there_Å": 0.29, "initial-state_shift_in_r²SCAN_eV": -0.38, "of_which_the_change_from_the_perfect_film_eV": -0.49, "shift_with_the_hole_eV": {"r²SCAN": -0.36, "LAK": -0.39, "HSE06": -0.38}}, {"line": "Zn 2p of atom 67", "is": "the nearest metal to an H on metal", "neighbours": "O at 1.93, 2.02 and 2.03 Å; H at 1.63 Å; nearest metal Zn at 2.88 Å", "from_the_defect_Å": 1.63, "in_the_perfect_film": "O at 1.87, 1.91, 2.00 and 2.33 Å; nearest metal Zn at 2.92 Å", "moved_from_there_Å": 0.73, "initial-state_shift_in_r²SCAN_eV": 0.3, "of_which_the_change_from_the_perfect_film_eV": -0.11, "shift_with_the_hole_eV": {"r²SCAN": -0.14, "LAK": -0.2, "HSE06": -0.16}}], "other_atoms_within_4_Å": {"columns": "the atom (and its neighbours), its distance from the defect in Å, its initial-state shift in r²SCAN, and the change in that from the perfect film, in eV", "rows": ["In 4 (5 O and 1 H, was 5 O) 2.10 -0.03 0.02", "O 167 (In3) 2.63 -0.82 -0.33", "O 106 (In2Zn2) 2.77 -0.17 -0.01", "O 118 (In2Zn) 2.90 -0.22 -0.12", "O 90 (InZn3) 3.02 -0.07 -0.09", "In 42 (5 O) 3.05 0.26 -0.01", "O 135 (In3) 3.36 -0.27 -0.08", "O 76 (In4) 3.49 -0.17 -0.15", "In 22 (5 O) 3.60 -0.12 0.01", "O 94 (In3Zn) 3.61 0.33 0.09", "Zn 64 (4 O, was 5 O) 3.62 0.01 0.11", "O 103 (In2Zn2) 3.67 -0.43 -0.21", "In 12 (5 O) 3.69 0.12 -0.19", "In 34 (6 O) 3.86 -0.57 -0.17", "O 102 (In3) 3.88 -0.60 -0.01", "O 129 (In2Zn2) 3.97 0.01 -0.03"]}, "initial-state_shifts_in_r²SCAN_of_the_cell's_96_O": {"mean_change_from_the_perfect_film_of_the_11_within_4_Å_eV": -0.13, "greatest_eV": {"here": 0.78, "at_the_same_sites_in_the_perfect_film": 0.78}, "number_over_+0.8_eV": {"here": 0, "at_the_same_sites_in_the_perfect_film": 0}}, "rough_addition_to_the_shifts_beside_the_defect_if_it_were_alone,_with_no_background_or_free_carriers,_as_a_point_charge_in_the_film's_calculated_static_permittivity_eV": -0.18, "mean_seconds_for_one_hole_on_16_vCPUs,_with_the_last_two_starting_from_r²SCAN's_orbitals": {"the start in PBEsol": 176, "r²SCAN": 292, "LAK": 340, "HSE06": 1684}, "run_times": ["r²SCAN ground state, with core levels and field gradients, in VASP, 2 runs (168 to 169 atoms): 677 to 816 s each on 16 vCPUs (AMD EPYC).", "single points with a core hole in r²SCAN, then LAK, then HSE06, in VASP, 2 runs (169 atoms): 1,969 to 3,017 s each on 16 vCPUs (AMD EPYC, Intel Xeon).", "LAK ground state, with core levels and field gradients, in VASP (169 atoms): 714 s on 16 vCPUs (Intel Xeon).", "HSE06 ground state, with core levels and field gradients, in VASP (169 atoms): 3,582 s on 16 vCPUs (AMD EPYC)."]}